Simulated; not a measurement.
{"formula": "LiCdMoF6", "space_group": "P-31c", "property": "band gap and magnetic moments under pressure", "method": {"name": "r²SCAN+U (U = 2.7 eV on Mo), from cells of slightly less and more volume with the shape and atoms relaxed, at 0 K", "program": "dft", "known_error": "In our tests of r²SCAN on nine mostly stiff crystals without moments, the gap's dE/d ln V was on average 1.0 eV from the measured one and its dE/dP 7 meV per GPa, though a soft crystal's error per GPa can be many times that, and those tests say nothing of a magnet's slopes."}, "notes": ["The remaining notes are on the crystal's structure and ground state.", "The gap in r²SCAN+U may be too narrow, but a U on Mo or W can also open a gap in a crystal that is really a metal.", "r²SCAN+U can choose the wrong magnetic order, or give one to a crystal that really has none."], "caution": "The crystal's structure or ground state is in some doubt; see the notes after the results.", "structure": {"cell": {"a": 5.286, "c": 9.533}, "sites": [["Li", "2c", "1/3", "2/3", 0.25], ["Cd", "2b", 0, 0, 0], ["Mo", "2d", "2/3", "1/3", 0.25], ["F", "12i", 0.0063, 0.3492, 0.1356]], "relaxed_in": "r²SCAN+U (U = 2.7 eV on Mo)", "starting_structure": "a calculated one from the Alexandria database"}, "values": {"gap_slope_with_pressure_meV_per_GPa": 38.1, "gap_slope_with_log_volume_eV": -2.72, "least_direct_gap_slope_with_log_volume_eV": -2.72, "log_moment_slope_with_log_volume": 0.02, "hydrostatic_bulk_modulus_GPa": 71.3}, "ground_state": {"method": "r²SCAN+U", "program": "dft", "energy_above_hull_meV_per_atom": 3, "band_gap_eV": 3.24, "magnetic_order": "ferromagnetic", "kind_of_order_is_decided_in_this_method": false}, "notes_on_the_results": {"notes": ["With 2% less and more volume (steps of 0.02 in ln V), and the shape and atoms relaxed, in the same magnetic order, the pressure changes by +1.49 and −1.36 GPa, which is a bulk modulus of 71.3 GPa. Each 1% of volume changes a by 0.25% and c by 0.51%.", "The r²SCAN+U gap changes by +53 meV when squeezed and by −55 meV when stretched, so dE/d ln V is −2.72 eV and dE/dP is 38.1 meV per GPa.", "The gap stays direct, so the least direct gap has nearly the same slope.", "The integral of the spin density's size, which is 0.34 μB per atom, changes by −0.03% when squeezed and by +0.03% when stretched, so d ln m/d ln V is 0.02. The net moment doesn't change.", "The remaining notes are on the crystal's structure and ground state.", "The magnetic order is undecided, since the lowest states are too close to rank with confidence.", "The gap depends on the order: in r²SCAN+U and on the same k-points, another state, with opposed spins and no net moment, has a gap that is 0.19 eV wider."]}, "run_times": {"this_property": ["r²SCAN+U relaxation in a fixed cell, 7 runs (18 atoms, 196 k-points, spin-polarised): from 9 s (2 steps) to 36 s (4 steps) on 16 vCPUs, summing to 2.3 min.", "r²SCAN+U single point with band energies, 3 runs (18 atoms, 196 k-points, spin-polarised): from 12 s to 16 s (both of those: bands at 31 k-points) on 16 vCPUs (Intel Xeon), summing to 44 s.", "Together these used 49 vCPU-minutes."]}}